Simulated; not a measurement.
{"formula": "AlCrV2O6", "space_group": "R3", "property": "relaxed structure and formation energy", "method": {"name": "r²SCAN+U (U = 1 eV on Cr and 1 eV on V)", "program": "dft", "known_error": "On oxides and halides with a U in our tests, it missed measured formation enthalpies by 0.03 eV per atom and volumes by 1% on average. Its competing phases and elements may have used any of our builds. Put on one zero, their energies agreed within 0.13 meV per atom in nine of ten, but about one magnetic run in fifty ended in another state."}, "notes": ["A learned potential took the relaxation's first steps, and DFT finished it. No distortion of lower symmetry was looked for, except any that an order of spins or orbitals brings, so the crystal may be unstable against one.", "The hull is built from a list of measured and predicted phases of these elements, in the same method. Most of those were relaxed by a learned potential and then loosely by DFT, which in a few left the potential's cell as it was.", "The energies of the metals with a U, and of O₂, F₂ and Cl₂, each have a shift that is fitted to measured formation enthalpies.", "A label such as V1 counts that element's sites, in the structure's order.", "The formation energy is relative to fcc Al, Cr's fitted energy, V's fitted energy and O₂'s fitted energy.", "Our list of phases has no other structure of this formula, so none was compared.", "In our tests on oxides, the gap in r²SCAN with a U missed measured ones by 0.5 eV on average, and was about as often too wide as too narrow.", "r²SCAN+U can choose the wrong magnetic order, or give one to a crystal that really has none."], "caution": "Some of these results are doubtful; see the notes after them.", "values": {"formation_energy_eV_per_atom": -2.674, "energy_above_hull_meV_per_atom": 27, "band_gap_eV": 1.08, "gap_is_direct": false, "least_direct_gap_eV": 1.13, "density_g_per_cm3": 4.78, "volume_Å3_per_atom": 9.63, "magnetic_order": "ferrimagnetic", "kind_of_order_is_decided_in_this_method": true, "net_moment_μB_per_formula_unit": 1.0, "dimensions_of_bonding": 3, "is_polar": true, "nearest_neighbours_Å": {"Al–O": 1.86, "Cr–O": 1.96, "V–O": 1.97}, "neighbours": {"Al": "6 O (3 at 1.86 and 3 at 1.99 Å) [AlO₆ octahedron, angles 80 to 100°]", "Cr": "6 O (3 at 1.96 and 3 at 2.04 Å) [CrO₆ octahedron, angles 82 to 98°]", "V1": "6 O (3 at 1.97 and 3 at 2.08 Å) [VO₆ octahedron, angles 80 to 104°]", "V2": "6 O (3 at 2.00 and 3 at 2.05 Å) [VO₆ octahedron, angles 77 to 102°]", "O1": "1 Al at 1.86 Å, 2 V at 2.00 and 2.08 Å and 1 Cr at 2.04 Å", "O2": "1 Cr at 1.96 Å, 2 V at 1.97 and 2.05 Å and 1 Al at 1.99 Å"}, "shortest_distances_of_other_pairs_Å": {"Cr–V": 2.73, "Al–V": 2.74, "Al–Cr": 3.62, "V–V": 3.63}, "lowest_mixture_of_other_formulas": [{"formula": "V2O3", "space_group": "C2/c", "share_of_atoms": 0.5, "formation_energy_eV_per_atom": -2.517, "structure_is_from": "the Materials Project"}, {"formula": "Al2O3", "space_group": "R-3c", "share_of_atoms": 0.25, "formation_energy_eV_per_atom": -3.397, "structure_is_from": "the Materials Project"}, {"formula": "Cr2O3", "space_group": "R-3c", "share_of_atoms": 0.25, "formation_energy_eV_per_atom": -2.375, "structure_is_from": "the Materials Project"}], "energy_above_that_mixture_meV_per_atom": 27}, "structure": {"cell": {"a": 4.967, "c": 13.514}, "sites": [["Al", "3a", 0, 0, 0], ["Cr", "3a", 0, 0, 0.4971], ["V", "3a", 0, 0, 0.2954], ["V", "3a", 0, 0, 0.7969], ["O", "9b", 0.0333, 0.6871, 0.0651], ["O", "9b", 0.0413, 0.3627, 0.5688]], "relaxed_in": "r²SCAN+U (U = 1 eV on Cr and 1 eV on V)", "before_relaxation": {"source": "a calculated one from the Alexandria database", "space_group": "R3", "cell": {"a": 5.059, "c": 13.709}, "sites": [["Al", "3a", 0, 0, 0], ["Cr", "3a", 0, 0, 0.4982], ["V", "3a", 0, 0, 0.2957], ["V", "3a", 0, 0, 0.7961], ["O", "9b", 0.0344, 0.6881, 0.0641], ["O", "9b", 0.0428, 0.3646, 0.5682]]}}, "notes_on_the_results": {"notes": ["Through its 6 O, Al shares a face with 1 V, edges with 3 V, and corners with 6 Cr and 3 V. Through its 6 O, Cr shares a face with 1 V, edges with 3 V, and corners with 6 Al and 3 V. Through its 6 O, V1 shares a face with 1 Cr, edges with 3 Al, and corners with 3 Cr and 6 V (V–O–V 128 to 129°). Through its 6 O, V2 shares a face with 1 Al, edges with 3 Cr, and corners with 3 Al and 6 V (V–O–V 128 to 129°).", "Occupations of the d shells' natural orbitals, out of 1 for each spin, with U = 1 eV on Cr and 1 eV on V: Cr, majority 0.98 × 3, 0.30 × 2 and minority 0.25 × 2, 0.11, 0.09 × 2; V1, majority 0.97 × 2, 0.25 × 2, 0.14 and minority 0.21 × 2, 0.10, 0.07 × 2; V2, majority 0.97 × 2, 0.26 × 2, 0.14 and minority 0.21 × 2, 0.10, 0.07 × 2.", "The electrons with a U may settle in several states, and this is the lowest that a search found in this cell.", "The band gap is indirect, from a point near k = (0, 0, 0.5) to Γ. At their nearest, the two edges' k-points lie 0.23 Å⁻¹ apart. Both edges of the gap belong to the majority spin. The least direct gap within one spin lies at a point near k = (0, 0, 0.17). Here k is in the reciprocal axes of the conventional cell."]}, "run_times": {"relaxation_and_ground_state": ["The learned potential PET-OMat, first guess at the structure, which DFT may not use (10 atoms): 7 s on 4 vCPUs (AMD EPYC).", "r²SCAN+U single point, 16 runs: from 8 s (10 atoms, 98 k-points, light settings) to 30 s (10 atoms, 432 k-points, spin-polarised) on 4 vCPUs (AMD EPYC), summing to 3.5 min.", "r²SCAN+U single point, 8 runs (20 atoms, 64 k-points, spin-polarised, light settings): 12 to 16 s each on 16 vCPUs (AMD EPYC), summing to 1.9 min.", "r²SCAN+U search for the lowest filling of the orbitals, 2 runs (10 atoms, 3×3×3 k-mesh, spin-polarised, light settings): 7 to 35 s each on 4 vCPUs (AMD EPYC).", "r²SCAN+U relaxation, 2 runs (spin-polarised): 13 s (10 atoms, 98 k-points, 6 steps) and 36 s (20 atoms, 60 k-points, 9 steps) on 16 vCPUs (AMD EPYC).", "r²SCAN+U relaxation (10 atoms, 98 k-points, spin-polarised, 5 steps): 21 s on 4 vCPUs (AMD EPYC).", "r²SCAN+U single point with band energies, 3 runs (10 atoms, 432 k-points, spin-polarised): from 6 s (bands at 10 k-points) to 13 s (bands at 7 k-points) on 16 vCPUs (AMD EPYC), summing to 32 s.", "Together these used 70 vCPU-minutes."]}}